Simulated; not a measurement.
{"formula": "Cs2TlIrF6", "space_group": "Fm-3m", "property": "band gap", "method": {"name": "HSE06, without phonons or spin–orbit coupling, but for the values that name the coupling", "program": "dft", "known_error": "We have no test on such crystals, and in our tests on nine compounds of Pd, Pt or Ir without moments, none an oxide, fluoride or chloride, HSE06 missed the measured gap by 0.3 eV on average, either way."}, "notes": ["If this gap lies between the filled and the empty d levels of Ir, excitations within that shell can absorb light far below it.", "HSE06's band edges were sought on its k-mesh, at points where the ground state's bands lie at or near their edges, and where its own levels pointed to a narrower gap. So a place that symmetry doesn't fix is usually taken from those bands, and is only rough.", "The change that spin–orbit coupling makes to the gap is from HSE06 made self-consistent with it.", "In our tests on five halides of Tl or Pb, HSE06's gap with the coupling was 0.4 to 1.0 eV narrower than the measured one.", "Coordinates of k are in the reciprocal axes of the conventional cell."], "values": {"band_gap_eV": 4.19, "gap_type": "indirect, but nearly direct", "valence_top_at": "X", "conduction_bottom_at": "near k = (0.5, 0, 0)", "least_direct_gap_eV": 4.22, "least_direct_gap_at": "near k = (0.5, 0, 0)", "band_gap_with_spin_orbit_eV": 3.61, "least_direct_gap_with_spin_orbit_eV": 3.64}, "structure": {"cell": {"a": 9.285}, "sites": [["Cs", "8c", 0.25, 0.25, 0.25], ["Tl", "4a", 0, 0, 0], ["Ir", "4b", 0.5, 0.5, 0.5], ["F", "24e", 0.2825, 0, 0]], "relaxed_in": "r²SCAN", "starting_structure": "a calculated one from the Alexandria database"}, "ground_state": {"method": "r²SCAN", "program": "dft", "energy_above_hull_meV_per_atom": 22, "band_gap_eV": 2.69, "band_gap_with_spin_orbit_eV": 2.16, "magnetic_order": "none"}, "run_times": {"this_property": ["HSE06 single point with band energies, 2 runs (10 atoms): 5 s (16 k-points, bands at 2 k-points) and 9 s (4×4×4 k-mesh, bands at 1 k-point) on 16 vCPUs.", "HSE06+SOC single point with band energies (10 atoms, 16 k-points, bands at 2 k-points): 38 s on 16 vCPUs (AMD EPYC).", "Together these used 14 vCPU-minutes."]}}